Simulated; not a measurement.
{"formula": "Ca2Pd3Al9", "space_group": "C2/c", "property": "orbital make-up of the electronic states", "method": {"name": "r²SCAN, with Löwdin's projections of the states", "program": "our DFT code", "known_error": "In our tests on 61 crystals, our DFT code and VASP agreed within 0.05 eV on a centre and 1 point on a share nine times in ten, but another choice of orbitals often changes a share by 10 to 60% of itself, and typically moves a centre by 0.1 eV, or by 0.3 for an early metal's d and 0.7 for a metal's p."}, "notes": ["Our DFT code projects the states on free atoms' orbitals, made orthogonal by Löwdin's method, and our own script averages over energy, so counts and shares are approximate.", "A shell's centre is the mean energy of the middle 80% of its filled states, over all its element's atoms, and its marks are the means around their 10% and 90% points. Its count includes its share of the bonds, so a formally empty shell has one too.", "Energies are from the Fermi level, and states are counted down to −12 eV, or −17 for Al 3p. A shell may have gaps between its marks, so its centre is a mean and needn't be a level. Weight in a distant band can pull a mark far out, and the centre too.", "Densities of states are of both spins, and are converged to about 5%, except beside narrow peaks and in dips. Those at the Fermi level are averaged over about 0.1 eV, so beside a steep edge they take in its tail.", "The rest of the states lies in shells that aren't named, such as most elements' outer s, or in no orbital, as between the atoms. Most metals' empty p shells aren't projected on, so their neighbours' counts and shares take in part of that weight.", "The empty d shell of Ca is projected on for the shares, and not for the counts.", "The d shell of Ca is wide enough to take in part of the neighbours' states, so its weight at the Fermi level can be too high."], "values": {"filled_shells": {"Pd 4d": {"electrons_per_atom": 9.3, "centre_eV": -4.37, "lower_mark_eV": -5.7, "upper_mark_eV": -2.9}, "Al 3p": {"electrons_per_atom": 2.3, "centre_eV": -3.46, "lower_mark_eV": -7.5, "upper_mark_eV": -0.7}}, "states_at_the_fermi_level_per_eV_per_atom": 0.17, "mean_states_per_eV_per_atom_in_ranges_from_the_fermi_level": {"−1.5 to 0 eV": 0.35, "−0.3 to 0 eV": 0.22, "0 to 0.3 eV": 0.12, "0 to 1.5 eV": 0.24}, "shares_at_the_fermi_level_percent": {"Al 3p": 53, "Ca 3d": 22, "Pd 4d": 8, "the rest": 16}, "states_at_the_fermi_level_per_eV_per_atom_of_its_element": {"Ca 3d": 0.26, "Pd 4d": 0.064, "Al 3p": 0.14}}, "structure": {"cell": {"a": 13.26, "b": 7.611, "c": 10.486, "beta": 114.97}, "sites": [["Ca", "8f", 0.1686, 0.0832, 0.2494], ["Pd", "4c", 0.25, 0.25, 0], ["Pd", "8f", 0.0856, 0.2429, 0.5005], ["Al", "4e", 0, 0.3747, 0.25], ["Al", "8f", 0.0585, 0.0843, 0.9241], ["Al", "8f", 0.102, 0.3184, 0.7477], ["Al", "8f", 0.1011, 0.4157, 0.0547], ["Al", "8f", 0.2245, 0.4173, 0.4272]], "relaxed_in": "r²SCAN", "starting_structure": "a calculated one from the Alexandria database"}, "ground_state": {"method": "r²SCAN", "program": "our DFT code", "energy_above_hull_meV_per_atom": 0, "magnetic_order": "none"}, "notes_on_the_results": {"notes": ["Within 1.5 eV of the Fermi level the density of states, per eV and atom and averaged over about 0.1 eV, is highest (0.57) at the upper end of that range. Within 1.5 eV of the Fermi level it is lowest (0.056) at +0.60 eV."]}, "run_times": {"this_property": ["Our DFT code, r²SCAN single point with density of states, 2 runs (28 atoms, 6×6×6 k-mesh, 11×11×11 k-mesh for the density of states): 2.5 to 2.7 min each on 16 vCPUs (AMD EPYC).", "Of these, the runs added for the analysis of the shells (methods run: r²SCAN) used 41 vCPU-minutes.", "Of these, the runs added for the analysis of the Fermi level (methods run: r²SCAN) used 44 vCPU-minutes.", "A calculation may also rest on runs that weren't added for it."]}}